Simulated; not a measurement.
{"film": "amorphous In–Zn oxide (In:Zn = 1:5)", "defect": "a proton", "series": "Protons in whole cells of amorphous In–Ga–Zn oxides, from film to film", "method": "Plane-wave PAW DFT in our DFT code, at the one k-point (¼, ¼, ¼) and at the film's own fixed lattice. r²SCAN found the structures, with the middle of a smooth cutoff at 330 eV in the searches and then at 540 eV. HSE06, DD-PBE0 and HISS are single points at those structures, at 510 eV. DD-PBE0 has 1/ε∞ = 0.253 of exact exchange, by the film's calculated ε∞, and HISS is a double range-separated hybrid. An even number of electrons was relaxed without spin, and then tested for a lower magnetic state in r²SCAN, but not in the hybrids. \"HSE06, relaxed\" has each structure converged again in HSE06. The search alone was at the k-point (½, ½, ½). A site is named by the metals about its O in the perfect film. The proton was relaxed from three starts on every O, and from more on the lower ones, with no anneal of the film. The hydride was relaxed in holes throughout the cell, and again about the lowest. A minimum or a hop wasn't kept if its atoms that move over 0.5 Å are 20 or more, and form a chain across the cell, and so join their own images. A glass can relax for good when it's disturbed. So at low or limiting minima the defect was undone and the film relaxed, and any gain of over 0.05 eV was added back there, and at each minimum that is nearer to that film than to the first. That test can miss a gain, so a low site may still owe some of its depth to one. It can also find a gain that a form hadn't taken, which puts that form too high. At −1, H was also searched throughout the cell as a hydroxyl beside two electrons that metals trap, mostly by drawing two metals together as the O between them made way. That search was at (¼, ¼, ¼), and passed over any form whose undoing left the glass itself lower. Each such form has its own correction for images. It had no hops, so how fast it arises is unknown. The table's energies are r²SCAN single points at 540 eV on the search's structures. An O's lowest minimum may also be one that the search for hops came upon, and the low sites were searched hardest. The cell's lowest were relaxed again at 540 eV. A linear fit of ours, of the hybrids' energies to interatomic distances, then picked any further minima of charge +1 that a hybrid might put under the lowest, and up to three of those were converged too. One was passed over if it lay in another relaxed film, or if its own or a neighbour's undoing showed a gain in r²SCAN, or by that fit one of over half its depth in a hybrid. No value is the fit's. A formation energy has the Fermi level at the same method's conduction edge, with the atoms at rest, counts O from ½O₂ and H from ½H₂, and has Kumagai and Oba's correction for a charge's images, as the mean over the cell's converged structures at that charge. The level is the Fermi level at which the lowest forms that were found at the two charges tie, wherever they lie in the cell. It's counted from that edge, so one in the gap is negative. Lengths, charges and harmonic wavenumbers are r²SCAN's. In, Ga and Zn count as bonded to O within 2.65, 2.35 and 2.5 Å, and to H within 2.45, 2.2 and 2.25. A bond to O is broken or made if it passes that by 0.15 Å on both sides.", "film's_making": "The film is modelled by 6 cubic, periodic and stoichiometric cells of 150 atoms, with no surface and no hydrogen of their own. A learned potential cooled each from a melt, at 30 K/ps from 1,900 to 700 K, at no pressure. Most compositions were cooled more slowly, but those like this one then tend to crystallise. 2 more of this film's cells were dropped for beginning to crystallise. r²SCAN relaxed the cells to zero pressure, though a cube keeps a shear stress of about 1 GPa, and aged them: it put a vacancy (neutral, and +2) or a proton at each O, or a hydride beside each metal atom, relaxed, undid that and relaxed again, and kept any form that was over 0.04 eV lower with no O–O or metal–metal bond. A wider search can still find lower ones. A sputtered or ALD film isn't made so, and its structure may differ.", "known_errors": "In six cells of different compositions, r²SCAN's search for the proton went on with more starts at every O and about 70% more hops, which lowered the lowest site in one, by 0.06 eV. An anneal by a learned potential, of 32 ps at up to 900 K, then led to a deeper site in two, by 0.12 and 0.18 eV (9 and 15% of the long-range barrier), or in all six, by up to 0.5, if changes that span the cell count. None of those cells was of lowered density. Some of a site's depth in a hybrid may be a gain of the film's that r²SCAN lacks. The remaining tests were of defects at single sites in such films. Forms in five compositions were relaxed again in cells eight times as large, in r²SCAN at the lower cutoff and with no new search. Some bare vacancies then gave their electrons to the band, and fell by 0.4 to 1.5 eV (30% of r²SCAN's gap or more), so the small cell can hold forms that a film wouldn't. They were all three neutral ones whose filled level lay within 0.3 eV of the conduction edge, three of 13 from there to 0.7, and seven of nine at +1 within 0.6, but none of 13 deeper forms. With electrons kept at the defect, 39 levels moved by 0.05 eV (root mean square; 4% of that gap), and 81 formation energies by 0.06, but 20 others, in which more than five atoms move over 0.5 Å, by 0.18 (15%). At the same structures, 16 r²SCAN levels differed in VASP by 0.04 eV, and 40 formation energies by 0.07 (root mean squares; 3 and 5% of the gap). From each method's conduction edge, 29 levels lay on average 0.57 eV higher in r²SCAN than in the RPA with G₀W₀'s edge, and 0.40 higher in HSE06 (19 and 14% of G₀W₀'s gap). DD-PBE0's and HISS's differed from the RPA's by 2 and 5% of it (root mean squares), though their gaps are 17% wider. Those tests were made before the hydroxyl was searched at −1. With about twice the starts its energy stayed within 0.05 eV at 17 of 24 sites, fell at six, by up to 0.3 eV (about 25% of r²SCAN's gap), and rose at one, by 0.4. A site then also starts from the whole cell's other minima, which lowered about one in eight, by a median of 0.3 eV and up to 1.2. Others may be missed by as much. In cells eight times as large, 20 forms with two electrons trapped beside one H were relaxed again too. Five of the nine whose filled level lay over r²SCAN's conduction edge or within 0.3 eV of it gave them to the band, but none of 11 deeper ones. With their electrons kept, their levels moved by 0.05 eV (root mean square; 3% of r²SCAN's gap). With the hydroxyl, 13 r²SCAN levels differed in VASP by 0.02 eV (2% of the gap), and 11 lay on average 0.57 eV over the RPA's, HSE06's 0.36 over, DD-PBE0's 0.04 under and HISS's 0.06 over (19, 12, 1 and 2% of G₀W₀'s gap). The correction for images puts its whole charge at the H, which by a model of two point charges lowers its level by about 0.02 eV.", "lab_check": "We found no measured thermodynamic level or formation energy of this defect in an amorphous film, so those and their trends with composition are unchecked. r²SCAN and HSE06 make H a shallow donor in crystalline ZnO, In₂O₃ and β-Ga₂O₃, as H or muonium is observed to be, while DD-PBE0 and HISS put its (+1/−1) level 0.3 eV under β-Ga₂O₃'s conduction edge. In dense amorphous InGaZnO₄ each method makes the lowest H⁺ stabler than the lowest H⁻ up to the conduction edge, in all eight cells, and in HSE06 no neutral atom was stable at any of 58 sites, as measured carriers and muons imply. A hydroxyl beside two trapped electrons, which was searched after that check, is stabler than the cell's lowest H⁺ at the edge in one of them in DD-PBE0 and HISS, and in none in r²SCAN or HSE06. With no bar set, H⁻'s filled level there (at the 50 or so sites where it stood out from the valence band) was on average 27% shallower in HSE06 than a measured state that grows with H but may be OH's, and 3 to 6% deeper in HISS and DD-PBE0. Five of hydrogen's harmonic wavenumbers in crystalline ZnO and In₂O₃ were 5.3% from measured ones in r²SCAN (root mean square, with the stretches' anharmonicity taken out), which just misses our bar of 5%. HSE06's gap of amorphous InGaZnO₄ is 21% under measured ones, and DD-PBE0's and HISS's are 8 to 9% over.", "cell": {"name": "cell 1", "atoms": "In12 Zn60 O78", "side_Å": 12.31, "film's_density_g/cm³": 5.92, "defects_per_cm³": "5e+20"}, "table_in_r²SCAN": {"columns": "the O and its metals; and at its lowest minimum, H's distances to that O and to the next in Å, the furthest move of an atom of the film in Å, and the energy. Energies are in eV, over the table's lowest.", "rows": ["72 InZn3 0.988 1.78 0.7 1.03", "73 Zn4 0.976 1.95 0.9 0.90", "74 InZn3 0.991 1.66 0.2 0.93", "75 InZn3 0.970 2.26 0.2 0.40", "76 InZn3 0.967 2.65 0.8 0.98", "77 In2Zn3 1.020 1.49 1.2 0.56", "78 InZn3 0.975 2.10 0.6 0.80", "79 InZn3 0.988 1.88 0.9 0.82", "80 In2Zn3 0.971 2.27 1.4 0.77", "81 InZn3 0.985 1.87 1.0 0.69", "82 InZn3 0.996 1.81 0.8 0.81", "83 Zn4 0.982 1.95 0.6 1.15", "84 InZn3 0.975 2.11 0.6 0.69", "85 InZn3 0.965 2.67 1.8 0.46", "86 In2Zn2 0.983 1.90 0.3 1.28", "87 InZn2 0.972 2.60 0.3 0.68", "88 In3Zn 0.973 2.24 0.4 1.37", "89 InZn3 0.998 1.75 0.8 0.75", "90 Zn4 0.998 1.74 1.0 1.59", "91 InZn3 1.001 1.67 0.9 0.97", "92 Zn4 0.970 2.07 1.4 0.14", "93 Zn5 0.982 1.91 0.8 0.74", "94 InZn2 0.973 2.13 0.3 0.66", "95 Zn4 1.006 1.62 1.3 0.50", "96 InZn3 1.004 1.70 0.8 0.86", "97 In2Zn2 0.976 2.40 0.5 1.15", "98 Zn4 1.069 1.45 1.3 1.04", "99 InZn3 1.027 1.51 0.6 1.45", "100 Zn4 0.982 1.93 0.8 0.93", "101 In2Zn2 0.975 2.08 0.5 1.19", "102 InZn3 0.970 2.25 2.1 0.82", "103 Zn4 1.017 1.62 0.7 0.74", "104 InZn3 0.972 2.15 0.6 1.31", "105 InZn3 1.033 1.52 0.5 1.03", "106 Zn4 1.062 1.41 1.3 0.86", "107 Zn4 0.988 1.72 0.7 0.65", "108 Zn4 1.019 1.54 0.5 0.87", "109 Zn4 0.996 1.84 1.4 0.78", "110 InZn3 0.991 1.78 1.3 0.00", "111 Zn4 0.983 1.75 1.0 0.97", "112 In2Zn2 0.970 2.31 0.7 0.84", "113 Zn4 0.979 1.96 1.3 0.96", "114 Zn4 0.990 1.69 0.4 1.02", "115 In2Zn2 1.011 1.69 1.4 0.50", "116 In2Zn2 1.003 1.74 0.8 0.58", "117 Zn3 0.977 1.93 0.2 0.14", "118 InZn3 0.987 1.71 0.7 0.33", "119 Zn4 0.980 1.87 1.7 0.58", "120 In2Zn2 0.999 1.66 0.7 0.99", "121 InZn3 0.985 1.64 1.4 0.54", "122 Zn4 0.994 1.73 1.8 0.53", "123 InZn2 0.968 2.82 0.2 0.53", "124 InZn3 0.971 2.46 0.3 1.19", "125 Zn4 1.000 1.73 0.8 0.64", "126 InZn3 0.971 2.81 0.7 1.17", "127 InZn3 1.000 1.59 0.8 0.80", "128 Zn4 1.018 1.55 0.7 0.96", "129 Zn4 0.989 1.86 0.9 0.44", "130 Zn4 0.983 1.84 1.3 0.59", "131 InZn3 0.970 2.70 1.1 1.15", "132 In2Zn2 0.982 1.92 0.8 0.80", "133 InZn3 1.060 1.45 0.6 0.59", "134 Zn4 0.977 2.12 0.8 1.30", "135 InZn3 1.051 1.48 0.5 0.95", "136 InZn3 0.973 2.18 0.5 1.07", "137 InZn2 0.972 2.09 0.2 0.16", "138 InZn3 0.971 2.00 1.0 1.24", "139 In2Zn2 0.977 2.59 0.7 1.85", "140 InZn3 0.987 1.87 1.3 0.52", "141 In3 0.967 2.66 2.1 0.45", "142 InZn3 0.980 2.18 0.3 1.32", "143 InZn3 0.975 1.98 1.1 0.38", "144 Zn5 0.969 2.36 1.0 0.83", "145 Zn4 0.979 1.93 0.9 0.93", "146 Zn4 1.038 1.48 0.7 0.87", "147 Zn5 0.969 2.32 0.9 0.94", "148 Zn4 0.969 2.53 1.3 0.49", "149 InZn3 1.018 1.52 0.7 0.61"], "mean_eV": 0.82, "standard_deviation_eV": 0.34, "mean_by_metals_eV": {"InZn2": "0.51 at 4 sites", "Zn4": "0.82 at 25 sites", "InZn3": "0.83 at 32 sites", "Zn5": "0.84 at 3 sites", "In2Zn2": "1.02 at 9 sites"}}, "cell's_gap_eV": {"r²SCAN": 0.92, "HSE06": 2.04, "DD-PBE0": 2.76, "HISS": 2.92, "HSE06, relaxed": 2.07}, "lowest_at_charge_+1": [{"site": "O 110 (InZn3)", "its_metals_in_the_perfect_film_(and_how_many_O_each_has)": "Zn at 1.98 Å (4 O), Zn at 1.98 Å (5 O), Zn at 2.10 Å (4 O), In at 2.22 Å (5 O)", "hydrogen_is": "a hydroxyl", "hydrogen": [{"nearest_O_Å": 0.99, "next_O_Å": 1.79, "between_those_O_Å": 2.77, "nearest_O's_metals": "Zn at 2.01 Å (4 O), Zn at 2.08 Å (5 O), In at 2.25 Å (5 O)", "Bader_charge_e": 0.62}], "H's_wavenumbers_cm⁻¹": [3232, 1020, 974], "film's_change": {"furthest_move": "O by 1.27 Å", "move_over_0.5_Å": "7 O, 3 In and 5 Zn", "bonds_broken": "2 In–O and 3 Zn–O", "bonds_made": "4 In–O and 3 Zn–O"}, "atoms_within_3.5_Å_xyz": "H 0.00 0.00 0.00; O 0.21 0.96 0.13; O -0.39 -1.63 -0.64; Zn -0.33 1.69 -1.66; O 2.60 -0.64 -0.33; In 2.42 1.35 0.28; Zn -0.35 2.22 1.68; Zn -2.50 -0.87 -0.96; In 1.63 -2.36 0.44; O -1.99 0.73 -2.07; Zn -1.41 -2.67 0.78; O -2.82 -1.37 1.11", "formation_energy_eV": {"r²SCAN": -1.41, "HSE06": -1.19, "DD-PBE0": -0.88, "HISS": -0.85, "HSE06, relaxed": -1.17}, "notes": ["This site came from another search of the cell, and was added once this one had ended. No hop from it or form at −1 about it was tried here, so the long-range barrier and D hold only once it's in equilibrium with the other sites. The lowest way out of it that a search at a single site found was 0.85 eV high in r²SCAN.", "With this form undone and the film converged, the film gains 0.07 eV in r²SCAN, 0.08 eV in HSE06, 0.08 eV in DD-PBE0 and 0.09 eV in HISS. Only a gain in the search's r²SCAN is added back.", "Here or in a minimum beside it the film itself has relaxed for good, for which 0.08 eV, from the search, was added to every method's energy."]}, {"site": "O 92 (Zn4)", "its_metals_in_the_perfect_film_(and_how_many_O_each_has)": "Zn at 1.92 Å (4 O), Zn at 1.99 Å (5 O), Zn at 2.09 Å (5 O), Zn at 2.12 Å (5 O)", "hydrogen_is": "a hydroxyl", "hydrogen": [{"nearest_O_Å": 0.969, "next_O_Å": 2.07, "between_those_O_Å": 2.98, "nearest_O's_metals": "Zn at 1.97 Å (5 O), Zn at 2.05 Å (5 O), Zn at 2.09 Å (5 O)", "Bader_charge_e": 0.57}], "H's_wavenumbers_cm⁻¹": [3618, 870, 726], "film's_change": {"furthest_move": "Zn by 1.40 Å", "move_over_0.5_Å": "5 Zn and 3 O", "bonds_broken": "1 In–O and 5 Zn–O", "bonds_made": "1 In–O and 3 Zn–O"}, "atoms_within_3.5_Å_xyz": "H 0.00 0.00 0.00; O -0.34 0.78 -0.46; O 0.52 -1.13 1.66; Zn -1.31 -1.76 1.07; Zn 1.31 0.53 2.12; Zn 0.38 2.48 0.42; Zn -0.08 0.91 -2.41; Zn -2.37 1.15 -0.15; O 1.58 -0.83 -2.00; O -2.27 -0.11 1.46; Zn -0.05 -2.16 -1.68; O 2.23 1.64 0.60; Zn 2.07 -1.99 0.76; In 2.87 0.52 -1.07; O 0.05 1.98 2.53; O -1.82 -2.64 -0.58; O -0.77 -0.77 -3.10; O -1.56 3.05 0.20; O 1.15 -3.26 -0.44", "formation_energy_eV": {"r²SCAN": -1.27, "HSE06": -1.12, "DD-PBE0": -0.81, "HISS": -0.88, "HSE06, relaxed": -1.1}, "notes": ["Here or in a minimum beside it the film itself has relaxed for good, for which 0.08 eV, from the search, was added to every method's energy."]}], "lowest_H⁻_at_charge_−1,_from_139_starts": [{"hydrogen_is": "H on metal", "hydrogen": [{"nearest_O_Å": 2.563, "its_metals": "Zn at 1.62 Å (4 O), In at 2.07 Å (5 O)", "Bader_charge_e": -0.42}], "H's_wavenumbers_cm⁻¹": [1502, 990, 543], "film's_change": {"furthest_move": "O by 0.48 Å"}, "atoms_within_3.5_Å_xyz": "H 0.00 0.00 0.00; Zn 1.35 -0.38 -0.82; In -1.33 0.97 -1.25; O 0.60 1.18 -2.19; O -1.95 -1.13 -1.31; O 1.72 -1.51 1.27; Zn 1.95 0.41 1.73; O -2.28 1.23 0.84; O 2.71 1.07 -0.12; O 0.78 1.81 2.42; Zn 1.57 2.50 -1.16; Zn -1.11 2.25 2.03; O -0.88 -2.87 1.29; Zn -2.50 -2.23 0.29; Zn 0.36 -1.96 2.71; Zn 0.81 -3.30 0.35; Zn -0.81 -2.24 -2.46", "formation_energy_eV": {"r²SCAN": 0.99, "HSE06": 0.82, "DD-PBE0": 0.49, "HISS": 0.42, "HSE06, relaxed": 0.79}}, {"hydrogen_is": "H on metal", "hydrogen": [{"nearest_O_Å": 2.57, "its_metals": "Zn at 1.63 Å (4 O), In at 2.11 Å (5 O)", "Bader_charge_e": -0.42}], "H's_wavenumbers_cm⁻¹": [1495, 946, 559], "film's_change": {"furthest_move": "Zn by 0.56 Å", "move_over_0.5_Å": "1 Zn and 1 O", "bonds_broken": "2 Zn–O", "bonds_made": "2 Zn–O"}, "atoms_within_3.5_Å_xyz": "H 0.00 0.00 0.00; Zn 1.31 -0.39 -0.88; In -1.37 0.98 -1.26; Zn 1.88 0.36 1.67; O 0.54 1.16 -2.23; O -1.95 -1.14 -1.33; O 1.69 -1.61 1.21; O -2.32 1.24 0.77; O 2.68 1.03 -0.16; O 0.72 1.77 2.38; Zn 1.59 2.43 -1.22; Zn -1.19 2.19 2.05; O -1.00 -2.84 1.31; Zn 0.70 -3.22 0.36; Zn 0.27 -2.00 2.72; Zn -2.56 -2.22 0.28; Zn -0.80 -2.26 -2.46", "formation_energy_eV": {"r²SCAN": 1.0, "HSE06": 0.83, "DD-PBE0": 0.5, "HISS": 0.42, "HSE06, relaxed": 0.8}}], "level_(+1/−1)_with_H⁻_alone_at_−1,_from_the_conduction_edge_eV": {"r²SCAN": 1.2, "HSE06": 1.01, "DD-PBE0": 0.69, "HISS": 0.65, "HSE06, relaxed": 0.98}, "methods_agree_on_its_sign": true, "lowest_hydroxyls_beside_two_trapped_electrons_at_charge_−1,_from_405_starts": [{"hydrogen_is": "a hydroxyl", "hydrogen": [{"nearest_O_Å": 0.997, "next_O_Å": 1.63, "between_those_O_Å": 2.62, "nearest_O's_metals": "Zn at 1.95 Å (4 O), In at 2.23 Å (5 O)", "Bader_charge_e": 0.6}], "trapped_electrons": {"of_the_highest_filled_level": "Zn with 3 O has 19% (and gains 0.56 e), Zn with 3 O has 16% (and gains 0.40 e)", "closest_of_those_metals": "Zn–Zn at 2.48 Å, against 3.35 in the perfect film"}, "H's_wavenumbers_cm⁻¹": [3053, 1212, 916], "film's_change": {"furthest_move": "O by 1.86 Å", "move_over_0.5_Å": "2 O and 1 Zn", "bonds_broken": "2 Zn–O", "bonds_made": "1 Zn–O"}, "atoms_within_3.5_Å_xyz": "H 0.00 0.00 0.00; O -0.95 -0.19 -0.23; O 1.46 0.43 0.58; Zn -1.41 -1.69 0.93; Zn 0.72 0.71 2.30; In -1.78 1.89 -0.20; Zn 2.58 -0.58 -0.62; O -0.89 1.86 1.81; In 1.79 2.27 -0.35; O -0.16 2.94 -1.05; O 2.25 1.01 -1.95; O -0.03 -3.04 1.42", "formation_energy_eV": {"r²SCAN": 0.42, "HSE06": 0.21, "DD-PBE0": -0.11, "HISS": -0.02, "HSE06, relaxed": 0.18}, "notes": ["Here, in r²SCAN, the highest filled level lies over the conduction edge or within 0.3 eV of it, so in a larger cell the band may take its electrons."]}, {"hydrogen_is": "a hydroxyl", "hydrogen": [{"nearest_O_Å": 0.975, "next_O_Å": 2.0, "between_those_O_Å": 2.87, "nearest_O's_metals": "Zn at 2.06 Å (4 O), Zn at 2.16 Å (4 O), In at 2.27 Å (5 O)", "Bader_charge_e": 0.58}], "trapped_electrons": {"of_the_highest_filled_level": "In with 3 O has 16% (and gains 0.80 e), In with 5 O has 8% (and gains 0.38 e)", "closest_of_those_metals": "In–In at 2.77 Å, against 3.75 in the perfect film"}, "H's_wavenumbers_cm⁻¹": [3553, 873, 828], "film's_change": {"furthest_move": "O by 2.77 Å", "move_over_0.5_Å": "5 O, 5 Zn and 1 In", "bonds_broken": "3 In–O and 7 Zn–O", "bonds_made": "2 In–O and 6 Zn–O"}, "atoms_within_3.5_Å_xyz": "H 0.00 0.00 0.00; O -0.25 -0.47 -0.82; O -0.61 0.77 1.75; Zn -1.97 -1.51 -0.01; Zn -0.04 -1.19 2.31; Zn 1.24 -1.52 -1.76; In -1.15 1.12 -2.17; O -1.57 2.24 -0.48; Zn -2.41 1.19 1.06; O -0.89 -2.56 1.18; In -0.14 2.84 1.06; O 0.80 1.70 -2.72; O -3.29 -0.44 0.88", "formation_energy_eV": {"r²SCAN": 0.63, "HSE06": 0.31, "DD-PBE0": -0.02, "HISS": -0.17, "HSE06, relaxed": 0.28}, "notes": ["The film doesn't go back once this form is undone, but in r²SCAN stays 2.11 eV over where it began, which could hide a gain of its own."]}], "that_level_with_the_lower_of_H⁻_and_a_hydroxyl_beside_two_trapped_electrons_eV": {"r²SCAN": 0.91, "HSE06": 0.7, "DD-PBE0": 0.39, "HISS": 0.35, "HSE06, relaxed": 0.68}, "methods_agree_on_that_one's_sign": true, "note_on_it": "In r²SCAN it rests on a shallow trap, whose electrons the band may take in a larger cell.", "notes": ["The defect was undone at 97 minima of charge +1, and gains of up to 0.38 eV were added back at 35 of all 427."], "run_times": ["rough r²SCAN relaxations of a search, in our DFT code, 66 runs (150 to 151 atoms): 7 to 58 s each on one H200.", "r²SCAN single points at the search's sites, with the search for lower states, in our DFT code, 4 runs (151 atoms): 20 to 73 s each on one H200.", "r²SCAN single points at the search's sites, with the search for lower states, in our DFT code, 2 runs (151 atoms): 13 to 15 s each on one H100.", "rough r²SCAN relaxations of a search, in our DFT code (151 atoms): 11 s on one H100.", "r²SCAN relaxation and single point, in our DFT code, 10 runs (150 to 151 atoms): 10 to 23 s each on one H200.", "single points in HSE06, DD-PBE0, HISS, with the search for lower states, in our DFT code, 22 runs (150 to 151 atoms): 33 to 42 s each on one H200.", "HSE06 relaxation and single point, in our DFT code, 10 runs (150 to 151 atoms): 16 to 24 s each on one H200.", "single points in r²SCAN, HSE06, DD-PBE0, HISS, with the search for lower states, in our DFT code (150 atoms): 91 s on one H200.", "single points in HSE06, with the search for lower states, in our DFT code (150 atoms): 30 s on one H200.", "the whole cell's rough r²SCAN force constants, by finite differences, in our DFT code, 18 runs (151 atoms): 93 to 123 s each on one H200.", "r²SCAN saddle search and single point, in our DFT code, 12 runs (151 atoms): 11 to 20 s each on one H200.", "HSE06 saddle search and single point, in our DFT code, 12 runs (151 atoms): 20 to 26 s each on one H200.", "the whole cell's rough r²SCAN force constants, by finite differences, in our DFT code, 7 runs (151 atoms): 108 to 145 s each on one H100.", "the molecule H₂ in each method, in our DFT code (2 atoms): 64 s on one H200.", "r²SCAN saddle search and single point, in our DFT code, 4 runs (151 atoms): 144 to 340 s each on 8 vCPUs (AMD EPYC, Intel Xeon).", "single points in HSE06, DD-PBE0, HISS, with the search for lower states, in our DFT code, 10 runs (150 to 151 atoms): 40 to 66 s each on one H100.", "HSE06 saddle search and single point, in our DFT code, 5 runs (151 atoms): 25 to 33 s each on one H100.", "r²SCAN relaxation and single point, in our DFT code, 3 runs (150 to 151 atoms): 12 to 21 s each on one H100.", "HSE06 relaxation and single point, in our DFT code, 3 runs (151 atoms): 25 to 30 s each on one H100.", "r²SCAN saddle search and single point, in our DFT code (151 atoms): 13 s on one H100.", "r²SCAN force constants by finite differences, in our DFT code, 9 runs (151 atoms): 9 to 18 s each on one H200.", "r²SCAN force constants by finite differences, in our DFT code (151 atoms): 23 s on one H100.", "rough r²SCAN relaxations of a search, in our DFT code, 107 runs (150 to 151 atoms): 135 to 2,175 s each on 4 vCPUs (AMD EPYC, Intel Xeon).", "r²SCAN relaxation and single point, in our DFT code, 3 runs (150 to 151 atoms): 126 to 267 s each on 8 vCPUs (AMD EPYC, Intel Xeon).", "r²SCAN force constants by finite differences, in our DFT code, 2 runs (151 atoms): 235 to 552 s each on 8 vCPUs (AMD EPYC, Intel Xeon)."]}